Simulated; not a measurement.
{"formula": "MgPt2AuO6", "space_group": "Cmmm", "property": "plasma frequency and Fermi velocity", "method": {"name": "r²SCAN", "program": "The DFT code and BoltzTraP2 26.3.1", "known_error": "In our tests on 28 metals, its plasma frequencies missed the measured ones by 13% in the median and were mostly too high, most of all in the magnets Fe and FeSn, at 1.7 and 2.6 times the measured."}, "notes": ["BoltzTraP2 interpolated the bands from 312 irreducible k-points. The sums over the Fermi surface are at 300 K, without spin–orbit coupling. The plasma frequency is Drude's, unscreened. All electrons are taken to have one mean free path λ, which isn't calculated. Correlations that make electrons heavier are left out."], "structure": {"cell": {"a": 7.044, "b": 9.957, "c": 3.315}, "sites": [["Mg", "2a", 0, 0, 0], ["Pt", "4f", 0.25, 0.25, 0.5], ["Au", "2b", 0.5, 0, 0], ["O", "4j", 0, 0.1463, 0.5], ["O", "8p", 0.213, 0.3693, 0]], "relaxed_in": "r²SCAN", "starting_structure": "a calculated one, made by putting other elements into a structure from the Materials Project or the Crystallography Open Database and relaxing it with the learned potential PET-OMat"}, "values": {"plasma_frequency_eV": 2.32, "rms_fermi_velocity_1e5_m_per_s": 3.29, "resistivity_times_mean_free_path_1e-16_ohm_m2": 31.1, "lowest_plasma_frequency_eV": 1.21, "highest_plasma_frequency_eV": 3.14, "resistivity_times_mean_free_path_along_best_axis_1e-16_ohm_m2": 18.6, "resistivity_times_mean_free_path_along_worst_axis_1e-16_ohm_m2": 107}, "ground_state": {"method": "r²SCAN", "program": "dft", "energy_above_hull_meV_per_atom": 63, "magnetic_order": "none"}, "notes_on_the_results": {"notes": ["The plasma frequency is 3.14 eV along c, 2.20 along b and 1.21 along a, with a root mean square of 2.32. On their own k-mesh, these sums have 0.22 states per eV and atom at the Fermi level.", "The resistivity times λ is 18.6 × 10⁻¹⁶ Ω m² along c, 30.0 along b and 107 along a, with a harmonic mean of 31.1."]}, "run_times": {"this_property": ["r²SCAN single point with band energies (10 atoms, 384 k-points, bands at 120 k-points): 17 s on 4 vCPUs (AMD EPYC).", "r²SCAN single point with band energies, 2 runs (10 atoms, 384 k-points): 9 s (bands at 320 k-points) and 11 s (bands at 312 k-points) on 16 vCPUs (AMD EPYC).", "BoltzTraP2, band interpolation and Boltzmann transport, 2 runs (10 atoms, 3 bands): 3 s (120 irreducible k-points) and 3 s (312 irreducible k-points) on 4 vCPUs (Intel Xeon).", "Together these used 6.9 vCPU-minutes."]}}